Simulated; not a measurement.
{"defect": "a vacancy of O", "passivant": "2 F", "place": "0.5 Å into the amorphous La₂O₃ from interface 1, amorphous La₂O₃ under amorphous SiO₂", "stack": "amorphous La₂O₃ on amorphous SiO₂", "series": ["the passivants of one O vacancy (at O64, a vacancy of O) in a stack of amorphous La₂O₃ on amorphous SiO₂, by the passivant"], "model": "The clean cell has 195 atoms and is 11.0 × 11.0 Å in the plane. It repeats 13 Å of amorphous La₂O₃ and 13 Å of amorphous SiO₂, with no vacuum. The periodic stack has 13 Å of amorphous La₂O₃ and 13 Å of amorphous SiO₂, with two abrupt interfaces and no hydrogen. Both glasses were melted and quenched together, with walls to keep their cations from mixing, on the learned potential NEP89, and then annealed on the learned potential PET-MAD, while a restraint kept the layers from polarising along the normal. This one was chosen from 8 that r²SCAN relaxed, by their energies, gaps, built-in fields and odd coordinations. r²SCAN aged it by keeping whichever of 280 local disturbances lowered it, and relaxed its atoms and its period at a fixed area. It is one model of many possible local structures.", "method": "Plane-wave PAW DFT in our DFT code, with waves that fade out about a cutoff of 510 eV and end at 561, the one k-point (¼, ¼, ¼) and 0.01 eV of Gaussian smearing. The meta-GGA r²SCAN and the screened hybrid HSE06 each relaxed all the atoms, at a fixed lattice. The learned potential PET-MAD, which knows no charge, relaxed 44 starts of the bare defect and 62 with the passivant, and proposed their forms. Rough neutral single points, and then the relaxed states' orbitals, suggested which charges could be stable with the Fermi level between about -1.6 and 5.4 eV on HSE06's scale below. No charge past ±4 was tried, nor past ±2 in a cell that differs from the clean one only by an O atom or an added H. r²SCAN relaxed the likeliest forms, and any that were built by rule, with the charge +2, +1, 0, −1 or −2 when bare and +2, 0, −1 or −2 with the passivant. In each charge that the bare defect or the passivated one held, it also relaxed any new form among the lowest two that another learned potential found from those forms and 32 or more distortions. For the bare and the passivated defect that search had two rounds, whose starts and forms are counted together, repeats included. The second had more and other distortions, and handed up to twice as many forms to r²SCAN. HSE06 relaxed the lowest of them, and further starts. Each charge's lowest state was then solved again with a free spin and a search for lower electronic states. A charge counts only if it stays at the defect, and its periodic images are removed by this study's own solution of Komsa and Pasquarello's model for layered dielectrics. The single points are only of the charges that HSE06 holds. So small a cell can't show a shallow level. A layer's band edges are calculated apart, in the same functional on a k-mesh, and lined up by the potential at its inner atoms. They are the bulk material's, and lack a thin layer's confinement, though a monolayer's are those of the lone sheet. A crystal's have r²SCAN's shift from spin–orbit coupling, which nothing else has, and a glass's lie in the tails of its bands. No energy has vibrations or temperature.", "known_errors": "Against 10 measured activation energies of H₂'s reaction with dangling bonds and of the H's loss, with zero-point terms, HSE06 was 0.35 eV off on average (16% of their size). That missed our marks, but beat predicting no change between like cases. The others' mean misses were: HISS 0.36 eV (17%), r²SCAN 0.39 eV (18%). At the Si and Ge of a channel, its barriers counted from H₂ in the gas were on average 0.33 eV too low (21%), and its energies to free an H atom 0.48 eV too high (18%). Some of the measured barriers count from H₂ dissolved in the oxide, which could move that first error by 0.1 eV (6%) either way. Those are all in Si, SiGe, SiC or SiO₂, and no other material's, passivant's or step's energy was checked. r²SCAN's anharmonic X–H stretches were on average 2.6% from 12 measured ones, some of them on free surfaces. That failed our check, as it did no better between like cases than predicting no change. Against 10 measured levels of dangling bonds at Si and SiC under SiO₂, HSE06 was 0.58 eV off on average (28% of the gap). That failed our check, as it did no better between like cases than predicting no change. On Si its +1/0 levels were on average 0.31 eV too low (28%), and its 0/−1 levels 0.13 eV too high (12%). On SiC those of a C adatom over a second-layer C, which may not be the measured centre, were 2.01 eV too high (62%). Against 46 measured levels of main-group defects in bulk crystals, placed in the middle of such stacks' channels, HSE06 gave a value for 43, and was 0.13 eV off on average (7% of the gap). That missed our marks, but beat predicting no change between like cases. Against 24 measured levels of transition metals placed likewise, HSE06 was 0.18 eV off on average (13% of the gap). That passed our check. Against 9 measured levels in insulators, which are less surely assigned, HSE06 gave a value for 7, and was 0.54 eV off on average (8% of the insulator's calculated gap), mostly too low. That missed our marks, but beat predicting no change between like cases. Against 36 measured valence offsets at insulators, HSE06 was 0.73 eV off on average (36% of their size), mostly too low. That missed our marks, but beat predicting no change between like cases. HSE06's isotropic hyperfine couplings were a median of 22% from 9 measured ones. That missed our marks, but beat predicting no change between like cases. A 4×4 k-mesh moved r²SCAN's formation energies of seven defects by up to 0.03 eV (about 1%) in a stack on Si that is 12 Å wide, and a Si vacancy's by 0.18 eV (about 5%) in one of 11 Å. The search for forms had one round unless the method says two, and it can miss a lower one, above all in a glass. After one round, a harder search put some charge over 0.1 eV lower in r²SCAN in 18 of 70 random defects, by 0.55 eV on average (19% of those formation energies) and up to 1.3. After two, a third round did so in 8 of 50 others, by 0.47 eV on average (23% of those formation energies) and up to 1.0. A state with fewer than two unpaired electrons had our DFT code's light search for lower electronic states, and its standard one lowered none of 180 such states. In 139 defects, VASP's r²SCAN levels on the same structures differed by 0.02 eV on average (0.8% of the first layer's HSE06 gap). In 73 cases drawn at random, a wider search from another seed found a passivated form over 0.1 eV lower in r²SCAN for 21, by up to 3.44 eV (74% of its binding energy). In 69 cases, VASP's r²SCAN binding energy on the same structures differed by 0.03 eV on average (0.5%).", "notes": ["The lone interstitial: In HSE06's charge −1 it brings the new bond Si109–F196.", "Bare: In r²SCAN charge +2 lies 3.99 eV lower, by its relaxation alone, once the defect has moved to a site nearby, which isn't counted here.", "Bare: In charge 0 the atoms ended in different forms in HSE06 and r²SCAN, so part of their difference is one of structure.", "Bare: No vacancy was annealed. An ionic glass can close up around an ionised one, so charge +2 may reach lower forms, which would raise its levels. In two bulk cells of amorphous IGZO, anneals gained 0.5 to 0.9 eV, though much of that may have been the glass's own ageing.", "Bare: A level within about 1 eV of an edge of amorphous La₂O₃ may be that of a carrier which the glass traps by itself, beside the defect.", "With the passivant: A level within about 1 eV of an edge of amorphous La₂O₃ may be that of a carrier which the glass traps by itself, beside the defect.", "With the passivant: At a level outside the gap of amorphous La₂O₃, one of the two charges would in time give its carrier to those bands. It stays at the defect here, since this thin cell's gap is wider or its own atoms hold it.", "Bare: In HSE06's charge +2 and +1 the atoms that have moved or rebonded reach nearly or right across the cell, so that form may need its own periodic images."], "conventions": "Edges, levels and orbitals count from each functional's own valence edge of amorphous La₂O₃, where that layer comes nearest to the bare defect, though a lone interstitial inside that layer counts from the edge at its own place. A built-in field makes that edge vary with depth, which moves any energy that changes the charge. A binding energy is what it takes to remove the passivant, and a reaction energy is negative where passivation gives energy off. An energy at an edge or at mid-gap has the Fermi level there in amorphous La₂O₃, and each defect in its lowest held charge. Atoms keep their numbers in the clean stack, added ones follow those, and z runs across the layers. Each near atom is at its periodic image nearest the defect, so a bond may cross the cell's edge. An IAO charge is an atom's charge in our DFT code's intrinsic atomic orbitals.", "band_edges_eV": {"HSE06": {"amorphous La₂O₃": {"valence": 0.0, "conduction": 4.72}, "amorphous SiO₂": {"valence": -2.06, "conduction": 5.41}}, "HISS": {"amorphous La₂O₃": {"valence": 0.0, "conduction": 5.35}, "amorphous SiO₂": {"valence": -2.34, "conduction": 6.21}}, "TASK": {"amorphous La₂O₃": {"valence": 0.0}, "amorphous SiO₂": {"valence": -2.12, "conduction": 6.38}}, "r²SCAN": {"amorphous La₂O₃": {"valence": 0.0, "conduction": 3.73}, "amorphous SiO₂": {"valence": -1.85, "conduction": 4.51}}}, "binding_energy_eV": {"against 2 free F atoms": {"with both in charge 0": {"HSE06": 11.57, "r²SCAN": 12.24}, "at mid-gap": {"HSE06": 11.57, "r²SCAN": 12.24}, "at the conduction edge": {"HSE06": 13.77, "HISS": 14.33, "r²SCAN": 13.88}}, "against 2 separate atoms of interstitial F, as found at one place 4.8 Å into the amorphous SiO₂": {"at the conduction edge, where HSE06 gives that the charge −1": {"HSE06": 2.72}}}, "reaction_energy_at_mid-gap_eV": {"exchanging atoms with F₂ molecules": {"HSE06": -10.01, "r²SCAN": -10.53}}, "effect on the gap of amorphous La₂O₃": {"bare, it has a deep level in the gap; with the passivant, it has a deep level in the gap": ["HSE06", "HISS", "TASK", "r²SCAN"]}, "lowest_held_charges_as_the_Fermi_level_rises_through_that_gap": {"passivated": {"HSE06": ["0", "−2"], "HISS": ["0", "−2"], "TASK": ["0", "−2"], "r²SCAN": ["0", "−2"]}}, "charge_transition_levels_eV": {"bare": {"+1/0": {"HSE06": 2.14, "HISS": 2.63, "TASK": 2.27, "r²SCAN": 1.59}}, "passivated": {"0/−1, which are never the lowest together in HSE06": {"HSE06": 4.75, "HISS": 5.31, "TASK": 4.56, "r²SCAN": 3.97}, "0/−2": {"HSE06": 3.62, "HISS": 4.19, "TASK": 3.44, "r²SCAN": 2.91}, "−1/−2, which are never the lowest together in HSE06": {"HSE06": 2.49, "HISS": 3.06, "TASK": 2.33, "r²SCAN": 1.85}}}, "agreement_of_the_functionals": {"spread_of_the_binding_energy_at_mid-gap": "0.67 eV, or 6% of HSE06's binding energy", "all_give_the_reaction_with_the_elements_one_sign": true}, "bare_at_mid-gap_in_HSE06": [{"charge": "0", "net_spin_moment_mu_B": 0, "atoms": [{"atom": "Si107", "bonds_angstrom": {"O38": 1.682, "O185": 1.693, "O180": 1.702, "La1": 3.331}, "bond_angles_degrees": [93.0, 94.9, 99.3, 110.6, 120.2, 136.1], "iao_charge": 1.02, "iao_charge_in_the_clean_stack": 1.77}, {"atom": "La1", "bonds_angstrom": {"O126": 2.206, "O167": 2.315, "O70": 2.371, "O157": 2.556, "O84": 2.778, "Si107": 3.331}, "iao_charge": 0.97, "iao_charge_in_the_clean_stack": 1.08}, {"atom": "La34", "bonds_angstrom": {"O89": 2.226, "O190": 2.421, "O62": 2.459, "O63": 2.511, "O45": 2.544, "O126": 2.92}, "iao_charge": 1.14, "iao_charge_in_the_clean_stack": 1.2}, {"atom": "La8", "bonds_angstrom": {"O132": 2.29, "O153": 2.316, "O66": 2.372, "O178": 2.464, "O81": 2.744, "O56": 2.755}, "iao_charge": 1.09, "iao_charge_in_the_clean_stack": 1.1}, {"atom": "O168", "bonds_angstrom": {"La12": 2.325, "La3": 2.566, "La19": 2.602, "La11": 2.673}, "bond_angles_degrees": [91.0, 92.7, 101.6, 107.3, 118.9, 137.1], "iao_charge": -0.78, "iao_charge_in_the_clean_stack": -0.77}, {"atom": "O195", "bonds_angstrom": {"La16": 2.285, "La22": 2.346, "La3": 2.35}, "bond_angles_degrees": [102.2, 112.0, 145.6], "iao_charge": -0.71, "iao_charge_in_the_clean_stack": -0.72}, {"atom": "La10", "bonds_angstrom": {"O87": 2.26, "O56": 2.333, "O86": 2.372, "O75": 2.404, "O178": 2.574, "O81": 2.737}, "iao_charge": 1.07, "iao_charge_in_the_clean_stack": 1.1}, {"atom": "La16", "bonds_angstrom": {"O195": 2.285, "O76": 2.305, "O55": 2.423, "O137": 2.472, "O47": 2.482}, "iao_charge": 1.09, "iao_charge_in_the_clean_stack": 1.1}], "distances_across_the_defect_angstrom": {"Si107–La1": 3.33, "La1–La34": 4.04, "Si107–La34": 4.05}, "new_bonds_angstrom": {"La1–Si107": 3.33, "La8–O81": 2.74, "La19–O168": 2.6, "La34–O62": 2.46}, "broken_bonds_angstrom": {"La8–O168": 3.4, "La8–O195": 3.46, "La10–O195": 3.72, "La16–O87": 3.4, "La19–O177": 3.25, "La24–O62": 3.25}, "largest_move_of_a_host_atom_angstrom": {"within 5 Å": 0.53, "beyond": 0.45}, "localised_orbitals": [{"eV": 1.1, "spin": "both", "filling": 1.0, "share_on_the_near_atoms": 0.94, "largest_shares": {"Si107": 0.53, "La1": 0.09, "O185": 0.09, "O38": 0.08}}], "included_correction_for_periodic_images_eV": 0.0}], "passivated_in_HSE06": [{"charge": "0", "net_spin_moment_mu_B": 0, "atoms": [{"atom": "F196", "bonds_angstrom": {"Si107": 1.622, "La1": 2.638}, "bond_angles_degrees": [147.6], "iao_charge": -0.5}, {"atom": "F197", "bonds_angstrom": {"La7": 2.522, "La1": 2.627, "La15": 2.779, "La12": 2.817}, "bond_angles_degrees": [80.8, 88.3, 91.1, 91.3, 96.8, 177.5], "iao_charge": -0.53}, {"atom": "Si107", "bonds_angstrom": {"O38": 1.587, "O180": 1.602, "O185": 1.605, "F196": 1.622}, "bond_angles_degrees": [102.0, 106.3, 108.2, 109.6, 110.8, 119.7], "iao_charge": 1.87, "iao_charge_in_the_clean_stack": 1.77}, {"atom": "La1", "bonds_angstrom": {"O126": 2.285, "O70": 2.292, "O167": 2.333, "O157": 2.585, "F197": 2.627, "F196": 2.638, "O84": 2.761}, "iao_charge": 1.14, "iao_charge_in_the_clean_stack": 1.08}, {"atom": "La34", "bonds_angstrom": {"O89": 2.327, "O190": 2.355, "O62": 2.401, "O63": 2.522, "O45": 2.577, "O126": 2.668}, "iao_charge": 1.15, "iao_charge_in_the_clean_stack": 1.2}, {"atom": "La17", "bonds_angstrom": {"O146": 2.286, "O190": 2.313, "O153": 2.385, "O48": 2.507, "O89": 2.558, "O54": 2.769}, "iao_charge": 1.12, "iao_charge_in_the_clean_stack": 1.1}, {"atom": "O142", "bonds_angstrom": {"La31": 2.292, "La24": 2.315, "La27": 2.436}, "bond_angles_degrees": [102.7, 115.3, 129.4], "iao_charge": -0.71, "iao_charge_in_the_clean_stack": -0.74}, {"atom": "La24", "bonds_angstrom": {"O142": 2.315, "O131": 2.361, "O48": 2.369, "O45": 2.396, "O187": 2.785, "O181": 2.803}, "iao_charge": 1.18}], "distances_across_the_defect_angstrom": {"La1–La34": 4.08, "Si107–La1": 4.1, "Si107–La34": 4.25}, "new_bonds_angstrom": {"La1–F196": 2.64, "La1–F197": 2.63, "La7–F197": 2.52, "La8–O81": 3.02, "La12–F197": 2.82, "La15–F197": 2.78, "La17–O89": 2.56, "La19–O168": 2.76, "La34–O62": 2.4, "Si107–F196": 1.62}, "broken_bonds_angstrom": {"La17–O142": 3.3, "La24–O62": 3.46}, "largest_move_of_a_host_atom_angstrom": {"within 5 Å": 0.8, "beyond": 0.4}, "included_correction_for_periodic_images_eV": 0.0, "near_atoms_angstrom": {"La1": [0.27, -0.88, -0.38], "F196": [-1.04, 1.15, 0.66], "O167": [2.23, -0.43], "O126": [-1.22, -0.5, -2.06], "O157": [-1.76, 1.91], "O84": [1.96, -1.94, 1.53], "Si107": [-1.4, 2.01, 1.99], "O70": [-0.21, -3.09, -0.78], "O185": [-0.08, 1.83, 2.88], "F197": [2.42, -2.13, -1.24], "O166": [0.24, 3.73, -0.3], "La34": [-3.63, 0.08, -1.07], "O45": [-3.11, -2.43, -0.76], "O38": [-2.79, 1.45, 2.51], "La12": [3.08, 0.18, -2.71], "La15": [3.99, -0.84, 0.65], "O190": [-3.44, 2.36, -0.53], "O180": [-1.59, 3.56, 1.63], "La31": [-1.43, -2.92, -2.87], "La7": [1.87, -4.16, 0.16], "O89": [-3.46, 1.15, -3.13], "O63": [-4.69, -0.02, 1.22], "O146": [3.4, -3.56], "O134": [-1.63, -4.23], "O62": [5.09, -0.58, -1.46], "La17": [-3.18, 3.6, -2.46], "O54": [-2.13, 5.1, -0.38], "O187": [4.45, -3.32, 0.78], "O177": [2.35, -5.16], "O142": [-3.35, -4.16, -3.09], "O181": [-4.29, -4.56, 1.26], "La24": [-4.9, -3.89, -1.39], "O48": [-5.02, 4.75], "O131": [4.72, -4.48, -3.22], "O153": [-4.69, 4.1, -4.24], "La27": [-4.75, -4.48, -5.05]}}, {"charge": "−1", "net_spin_moment_mu_B": 1, "atoms": [{"atom": "F196", "bonds_angstrom": {"La1": 2.428, "La34": 2.429, "La36": 2.683}, "bond_angles_degrees": [87.0, 110.5, 112.5], "iao_charge": -0.5}, {"atom": "F197", "bonds_angstrom": {"La7": 2.485, "La12": 2.73, "La1": 2.756, "La15": 2.795}, "bond_angles_degrees": [81.6, 88.9, 89.5, 90.2, 98.0, 179.5], "iao_charge": -0.53}, {"atom": "Si107", "bonds_angstrom": {"O38": 1.616, "O185": 1.628, "O180": 1.632}, "bond_angles_degrees": [102.1, 108.7, 118.6], "iao_charge": 1.4, "iao_charge_in_the_clean_stack": 1.77}, {"atom": "La1", "bonds_angstrom": {"O126": 2.211, "O70": 2.325, "O167": 2.362, "F196": 2.428, "O157": 2.671, "F197": 2.756, "O84": 2.917}, "iao_charge": 1.09, "iao_charge_in_the_clean_stack": 1.08}, {"atom": "La34", "bonds_angstrom": {"O89": 2.333, "F196": 2.429, "O62": 2.438, "O190": 2.445, "O63": 2.525, "O45": 2.561, "O126": 2.917}, "iao_charge": 1.18, "iao_charge_in_the_clean_stack": 1.2}, {"atom": "La10", "bonds_angstrom": {"O87": 2.304, "O56": 2.329, "O86": 2.38, "O75": 2.459, "O81": 2.605, "O178": 2.656}, "iao_charge": 1.1, "iao_charge_in_the_clean_stack": 1.1}, {"atom": "O195", "bonds_angstrom": {"La16": 2.322, "La22": 2.374, "La3": 2.411, "La8": 3.054}, "bond_angles_degrees": [75.9, 81.9, 97.1, 107.1, 154.4, 166.5], "iao_charge": -0.73, "iao_charge_in_the_clean_stack": -0.72}, {"atom": "La16", "bonds_angstrom": {"O76": 2.293, "O195": 2.322, "O55": 2.423, "O47": 2.445, "O137": 2.477}, "iao_charge": 1.08, "iao_charge_in_the_clean_stack": 1.1}], "distances_across_the_defect_angstrom": {"Si107–La1": 3.79, "La1–La34": 4.04, "Si107–La34": 4.23}, "new_bonds_angstrom": {"La1–F196": 2.43, "La1–F197": 2.76, "La7–F197": 2.49, "La12–F197": 2.73, "La15–F197": 2.79, "La19–O168": 2.75, "La31–O89": 2.72, "La34–O62": 2.44, "La34–F196": 2.43, "La36–F196": 2.68}, "broken_bonds_angstrom": {"La10–O195": 3.48, "La16–O87": 3.42, "La24–O62": 3.36}, "largest_move_of_a_host_atom_angstrom": {"within 5 Å": 0.87, "beyond": 0.34}, "hirshfeld_spins": {"Si107": 0.56}, "hyperfine_couplings_MHz": [{"atom": "Si107", "isotope": "Si-29", "isotropic": -959.9, "principal_values": [-1065.6, -907.2, -906.9]}, {"atom": "F196", "isotope": "F-19", "isotropic": 110.8, "principal_values": [69.7, 70.9, 191.7]}, {"atom": "O185", "isotope": "O-17", "isotropic": -97.4, "principal_values": [-122.1, -85.7, -84.5]}, {"atom": "O38", "isotope": "O-17", "isotropic": -47.9, "principal_values": [-67.0, -38.8, -37.9]}], "localised_orbitals": [{"eV": 0.58, "spin": "up", "filling": 1.0, "share_on_the_near_atoms": 0.92, "largest_shares": {"Si107": 0.52, "O185": 0.1, "O180": 0.08}}, {"eV": 3.66, "spin": "down", "filling": 0.0, "share_on_the_near_atoms": 0.88, "largest_shares": {"Si107": 0.48, "O185": 0.1}}], "included_correction_for_periodic_images_eV": 0.0}, {"charge": "−2", "net_spin_moment_mu_B": 0, "atoms": [{"atom": "F196", "bonds_angstrom": {"La34": 2.427, "La1": 2.449, "La36": 2.5}, "bond_angles_degrees": [91.4, 108.4, 117.0], "iao_charge": -0.48}, {"atom": "F197", "bonds_angstrom": {"La7": 2.495, "La12": 2.705, "La15": 2.834, "La1": 2.969}, "bond_angles_degrees": [80.5, 85.6, 87.3, 87.3, 98.0, 174.5], "iao_charge": -0.55}, {"atom": "Si107", "bonds_angstrom": {"O185": 1.689, "O180": 1.705, "O38": 1.71, "La1": 3.394}, "bond_angles_degrees": [92.1, 99.5, 102.7, 107.9, 110.9, 140.8], "iao_charge": 1.0, "iao_charge_in_the_clean_stack": 1.77}, {"atom": "La1", "bonds_angstrom": {"O126": 2.223, "O167": 2.376, "O70": 2.399, "F196": 2.449, "O157": 2.656, "F197": 2.969, "O84": 2.972, "Si107": 3.394}, "iao_charge": 1.04, "iao_charge_in_the_clean_stack": 1.08}, {"atom": "La34", "bonds_angstrom": {"O89": 2.346, "F196": 2.427, "O190": 2.433, "O62": 2.456, "O63": 2.501, "O45": 2.593, "O126": 2.822}, "iao_charge": 1.17, "iao_charge_in_the_clean_stack": 1.2}, {"atom": "La10", "bonds_angstrom": {"O87": 2.311, "O56": 2.324, "O86": 2.398, "O75": 2.481, "O81": 2.585, "O178": 2.632}, "iao_charge": 1.1, "iao_charge_in_the_clean_stack": 1.1}, {"atom": "O195", "bonds_angstrom": {"La16": 2.316, "La22": 2.364, "La3": 2.435, "La8": 3.045}, "bond_angles_degrees": [75.2, 82.5, 96.1, 107.9, 154.1, 167.4], "iao_charge": -0.73, "iao_charge_in_the_clean_stack": -0.72}, {"atom": "La16", "bonds_angstrom": {"O76": 2.299, "O195": 2.316, "O55": 2.403, "O47": 2.433, "O137": 2.488}, "iao_charge": 1.07, "iao_charge_in_the_clean_stack": 1.1}], "distances_across_the_defect_angstrom": {"Si107–La1": 3.39, "La1–La34": 3.95, "Si107–La34": 4.13}, "new_bonds_angstrom": {"La1–Si107": 3.39, "La1–F196": 2.45, "La1–F197": 2.97, "La5–O38": 3.0, "La7–F197": 2.49, "La12–F197": 2.71, "La15–F197": 2.83, "La19–O168": 2.86, "La34–O62": 2.46, "La34–F196": 2.43, "La36–F196": 2.5}, "broken_bonds_angstrom": {"La10–O195": 3.46, "La16–O87": 3.49, "La24–O62": 3.37}, "largest_move_of_a_host_atom_angstrom": {"within 5 Å": 0.87, "beyond": 0.35}, "localised_orbitals": [{"eV": 1.55, "spin": "both", "filling": 1.0, "share_on_the_near_atoms": 0.91, "largest_shares": {"O185": 0.1}}], "included_correction_for_periodic_images_eV": 0.13}], "higher_forms_with_the_passivant": {"charge 0": {"HSE06": [{"eV_higher": 0.13, "net_spin_moment_mu_B": 0, "new_bonds_angstrom": {"La1–F196": 2.68, "La1–F197": 2.61, "La2–O160": 2.96, "La3–O134": 3.14, "La7–F197": 2.65, "La8–O81": 2.55, "La12–F197": 2.88, "La13–O184": 3.07, "La14–O56": 2.73, "La18–O55": 2.76, "La19–O168": 2.88, "La28–F197": 2.76, "La31–O79": 2.76, "La34–O62": 2.41, "La35–O178": 2.58, "Si107–F196": 1.62}, "broken_bonds_angstrom": {"La8–O178": 3.68, "La10–O81": 3.21, "La14–O79": 4.09, "La23–O85": 3.22, "La24–O62": 3.41, "La27–O55": 3.9, "La33–O81": 3.49}}], "r²SCAN": [{"eV_higher": 0.32, "net_spin_moment_mu_B": 0, "new_bonds_angstrom": {"La1–F196": 2.61, "La1–F197": 2.59, "La5–O78": 3.02, "La7–F197": 2.6, "La12–F197": 2.78, "La15–F197": 2.88, "La25–O185": 2.41, "La25–F196": 3.0, "Si107–O190": 1.61, "Si107–F196": 1.62}, "broken_bonds_angstrom": {"Si107–O185": 3.14}}, {"eV_higher": 0.51, "net_spin_moment_mu_B": 0, "new_bonds_angstrom": {"La1–F196": 2.58, "La1–F197": 2.41, "La8–O81": 2.88, "La17–O89": 2.7, "La34–F197": 2.43, "La36–F197": 2.54, "Si107–F196": 1.62}, "broken_bonds_angstrom": {"La19–O177": 3.2, "La24–O62": 3.48}}, {"eV_higher": 0.57, "net_spin_moment_mu_B": 0, "new_bonds_angstrom": {"La1–F196": 2.58, "La1–F197": 2.63, "La5–O38": 2.91, "La7–O166": 2.99, "La25–F197": 2.47, "La31–O89": 3.07, "La34–F196": 2.72, "Si107–F196": 1.7, "Si107–F197": 1.84}}, {"eV_higher": 0.63, "net_spin_moment_mu_B": 0, "new_bonds_angstrom": {"La1–F196": 2.61, "La11–O74": 3.12, "La12–F197": 2.73, "La19–F197": 2.62, "La25–F197": 2.45, "Si107–F196": 1.63}}]}, "charge −2": {"r²SCAN": [{"eV_higher": 0.56, "net_spin_moment_mu_B": 0, "new_bonds_angstrom": {"La1–F196": 2.4, "La1–F197": 3.01, "La5–O38": 2.89, "La7–F197": 2.52, "La12–F197": 2.68, "La15–F197": 2.89, "La31–O89": 2.71, "La34–F196": 2.42, "La36–F196": 2.61}, "broken_bonds_angstrom": {"La16–O87": 3.18, "La20–O73": 3.39, "La24–O62": 3.33}}]}}, "charges_tried_and_not_held_with_the_passivant": {"r²SCAN": {"+2": "a hole lay in the stack's own filled states, wholly or in part"}}, "run_times": ["r²SCAN relaxation in our DFT code, 30 runs (194 to 195 atoms): 94 to 1,774 s each on 16 vCPUs (AMD EPYC, AMD EPYC 9755, Intel Xeon).", "search of the defect's forms with the learned potential PET-MAD, 6 runs (194 to 196 atoms): 152 to 294 s each on 16 vCPUs (AMD EPYC, Intel Xeon).", "r²SCAN single point with a search for lower states in our DFT code, 4 runs (194 to 195 atoms): 114 to 446 s each on 16 vCPUs (AMD EPYC, Intel Xeon).", "r²SCAN rough single points on the proposed forms in our DFT code, 17 runs (194 to 196 atoms): 38 to 234 s each on 16 vCPUs (AMD EPYC, AMD EPYC 9755, Intel Xeon, Intel Xeon 6975P-C).", "relaxations with a learned potential, and not DFT, 12 runs (194 to 196 atoms): 9 to 20 s each on one shared H100.", "HSE06 relaxation in our DFT code, 8 runs (194 to 195 atoms): 438 to 4,855 s each on 16 vCPUs (AMD EPYC, Intel Xeon).", "HSE06 single point with a search for lower states in our DFT code (195 atoms): 28 s on one H200.", "HSE06 single point with a search for lower states in our DFT code, 3 runs (194 atoms): 444 to 678 s each on 32 vCPUs (AMD EPYC).", "HISS single point with a search for lower states in our DFT code, 3 runs (194 atoms): 449 to 747 s each on 32 vCPUs (AMD EPYC, Intel Xeon).", "HISS single point with a search for lower states in our DFT code (195 atoms): 43 s on one H200.", "TASK single point with a search for lower states in our DFT code, 4 runs (194 to 195 atoms): 116 to 466 s each on 16 vCPUs (AMD EPYC, Intel Xeon).", "r²SCAN relaxation in our DFT code, 31 runs (195 to 196 atoms): 11 to 36 s each on one H100.", "r²SCAN single point with a search for lower states in our DFT code, 4 runs (196 atoms): 12 to 14 s each on one H100.", "HSE06 relaxation in our DFT code, 5 runs (196 atoms): 17 to 32 s each on one H100.", "HSE06 single point with a search for lower states in our DFT code, 4 runs (196 atoms): 30 to 43 s each on one H100.", "HISS single point with a search for lower states in our DFT code, 3 runs (196 atoms): 44 to 54 s each on one H100.", "TASK single point with a search for lower states in our DFT code, 3 runs (196 atoms): 12 to 13 s each on one H100."]}